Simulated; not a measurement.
{"material": "amorphous Ho₀.₇Si₀.₃O₁.₆₅ on GaN", "family": "amorphous insulators on GaN and silicon carbide", "design": {"channel": "GaN", "host": "Ho", "guest": "Si", "share": 0.3, "nitrogen": 0}, "what": "one cell of amorphous Ho₀.₇Si₀.₃O₁.₆₅", "formula": "Ho28O66Si12", "method": "Quenched from the melt with the learned potential PET-MAD, which also gave the vibrations, and relaxed with its cell in r²SCAN (our DFT code). The gap with vibrations is from one snapshot, so its difference from the gap at rest is noisy. A gap is at Γ. It passes over one filled level for every 20 anions, and up to as many empty ones that are spread over fewer than ten atoms. The optical permittivity is from r²SCAN in VASP.", "check_against_measurements": {"summary": "Barriers for holes were compared with 18 photoemission values from three groups, mostly of simple oxides on GaN. A change of insulator within one group's values was 0.63 eV off, against 1.03 eV for predicting no change, but among the metal oxides alone it was hardly better than predicting no change. Barriers for electrons failed the same check (1.6 eV off, no better than no change), and oxynitrides, the interface's own dipole and the other properties are unchecked.", "properties": {"barrier for holes": {"bar": "missed, with an error in a change of 0.63 eV, where 0.5 was allowed and predicting no change gives 1.03", "least_change_taken_as_resolved": "0.65 eV"}}, "failed": {"barrier for electrons": "an error in a change of 1.63 eV, against a bar of 0.50 and 1.60 for predicting no change"}}, "known_limit": "Against 12 measured cases on GaN and SiC, ten of this method's conduction edges were within about 0.8 eV, as often high as low. MgO's was about 3 eV too low, and that of an oxide of Al and Ti 1.5 eV too high. So a change in the barrier for electrons between insulators was no better than predicting none. Where our DFT code holds a lanthanide's 4f shell in the core, it uses pslibrary's PAW files with an added f projector. That projector was set by agreement with VASP, so a repeat in VASP isn't wholly independent.", "caveats": ["The learned potential treated Ho as Y. DFT has Ho with its 4f shell in the core, so the edges leave out any 4f levels.", "By our own rule, a cell is partly crystallised if its cations' strongest Bragg peak is over half a perfect crystal's. Glassy ones have 0.15 to 0.4 of it, and some lie between.", "The hybrid's gaps of these glasses can miss those of real films by about 2 eV either way. Silica's is 9.9 eV against a measured 8.9 (Afanas'ev and Stesmans, 2000), and MgO's barriers on GaN are 2.3 eV for holes and 0.1 for electrons, against a measured 1.2 and 2.8 (Supardan and colleagues, 2019)."], "quench_ps": 13.8, "partly_crystallised": false, "density_g_cm3": 6.874, "optical_permittivity_zz": 3.331, "gap_ev": {"r2scan": 4.568, "hse06": 5.602, "dielectric_dependent_pbe0": 6.809, "dielectric_dependent_pbe0_with_vibrations": 6.387}, "cations": {"Ho": {"anions_around": 6.643, "median_bond_angstrom": 2.298}, "Si": {"anions_around": 4.0, "median_bond_angstrom": 1.628}}, "largest_force_left_ev_angstrom": 0.018, "structure_from_learned_potential": {"lattice_angstrom": [[11.49, 0.0, 0.0], [0.0, 11.49, 0.0], [0.0, 0.0, 11.49]], "sites_fractional": [["O", 0.929, 0.2214, 0.1136], ["Si", 0.2614, 0.1024, 0.5757], ["O", 0.2793, 0.839, 0.8117], ["O", 0.9154, 0.3083, 0.619], ["Ho", 0.0404, 0.0674, 0.154], ["Ho", 0.9978, 0.3355, 0.9634], ["Ho", 0.4434, 0.3633, 0.5604], ["Ho", 0.0233, 0.5294, 0.2816], ["Ho", 0.2808, 0.7488, 0.2348], ["Ho", 0.5678, 0.8604, 0.4267], ["O", 0.3796, 0.4669, 0.3718], ["O", 0.8983, 0.9241, 0.0798], ["O", 0.0298, 0.4603, 0.1122], ["O", 0.237, 0.708, 0.0501], ["O", 0.3824, 0.3114, 0.991], ["O", 0.7267, 0.6705, 0.809], ["O", 0.9359, 0.5257, 0.8913], ["Ho", 0.0902, 0.2406, 0.4376], ["O", 0.7322, 0.025, 0.454], ["O", 0.8674, 0.5335, 0.6117], ["O", 0.5687, 0.198, 0.864], ["O", 0.9455, 0.9263, 0.4879], ["O", 0.7706, 0.3931, 0.0641], ["Ho", 0.9853, 0.1704, 0.7214], ["O", 0.9515, 0.4089, 0.4292], ["O", 0.5178, 0.1162, 0.2659], ["O", 0.5952, 0.6835, 0.375], ["O", 0.608, 0.9564, 0.0459], ["O", 0.8319, 0.7717, 0.6121], ["O", 0.1644, 0.25, 0.0502], ["O", 0.0874, 0.4684, 0.6058], ["O", 0.982, 0.768, 0.9129], ["Ho", 0.555, 0.5104, 0.3011], ["Si", 0.8749, 0.0283, 0.4191], ["Si", 0.9338, 0.7866, 0.5122], ["Si", 0.5009, 0.9259, 0.9575], ["O", 0.1635, 0.3904, 0.339], ["O", 0.883, 0.7173, 0.3993], ["O", 0.3045, 0.7398, 0.6232], ["Si", 0.2562, 0.3537, 0.0407], ["O", 0.3891, 0.0136, 0.9672], ["Ho", 0.761, 0.3078, 0.4404], ["Si", 0.6645, 0.0803, 0.5761], ["O", 0.5525, 0.3161, 0.3928], ["O", 0.997, 0.6845, 0.168], ["O", 0.3231, 0.4998, 0.6049], ["O", 0.5717, 0.7638, 0.6236], ["Ho", 0.5775, 0.3325, 0.994], ["Ho", 0.3861, 0.1775, 0.847], ["O", 0.3064, 0.9914, 0.4955], ["Si", 0.9474, 0.9012, 0.9485], ["Ho", 0.9503, 0.6532, 0.7429], ["Ho", 0.0708, 0.6134, 0.0089], ["O", 0.8757, 0.2118, 0.8682], ["O", 0.4451, 0.6323, 0.1796], ["Ho", 0.8561, 0.793, 0.2175], ["Si", 0.9559, 0.4328, 0.5706], ["O", 0.5461, 0.9249, 0.8226], ["Ho", 0.2224, 0.4293, 0.7517], ["O", 0.1374, 0.1203, 0.3054], ["O", 0.5905, 0.4955, 0.5976], ["Ho", 0.4065, 0.903, 0.6654], ["Si", 0.2702, 0.7092, 0.7586], ["O", 0.6795, 0.88, 0.2736], ["O", 0.9131, 0.1578, 0.4495], ["O", 0.6484, 0.2167, 0.5691], ["Ho", 0.2014, 0.6103, 0.5226], ["Ho", 0.7093, 0.8488, 0.7357], ["O", 0.5693, 0.5162, 0.9334], ["O", 0.3527, 0.2581, 0.2784], ["Ho", 0.3161, 0.0449, 0.3063], ["O", 0.0444, 0.7265, 0.5732], ["O", 0.2912, 0.4367, 0.1548], ["Ho", 0.3838, 0.5878, 0.0064], ["Ho", 0.2371, 0.895, 0.9875], ["Si", 0.7975, 0.2693, 0.1289], ["Ho", 0.7298, 0.1012, 0.879], ["Ho", 0.7198, 0.614, 0.5079], ["Ho", 0.5671, 0.7779, 0.161], ["O", 0.3786, 0.3239, 0.7366], ["O", 0.7271, 0.4824, 0.378], ["O", 0.4235, 0.8679, 0.3003], ["O", 0.3723, 0.6277, 0.817], ["Ho", 0.7592, 0.5719, 0.9718], ["O", 0.4541, 0.7982, 0.0008], ["O", 0.2188, 0.4629, 0.9522], ["Ho", 0.6908, 0.0526, 0.204], ["O", 0.5383, 0.3472, 0.178], ["O", 0.2953, 0.2228, 0.509], ["O", 0.7449, 0.042, 0.6857], ["O", 0.5488, 0.9991, 0.571], ["Ho", 0.5496, 0.5991, 0.7421], ["O", 0.8467, 0.9398, 0.857], ["O", 0.174, 0.6424, 0.3412], ["O", 0.885, 0.0022, 0.2807], ["O", 0.0668, 0.983, 0.9553], ["Si", 0.4987, 0.2558, 0.2786], ["O", 0.7075, 0.1816, 0.0578], ["O", 0.1208, 0.1147, 0.5905], ["Si", 0.2938, 0.3915, 0.2912], ["O", 0.7578, 0.2395, 0.2612], ["O", 0.151, 0.6353, 0.7765], ["O", 0.2144, 0.9321, 0.178], ["O", 0.1027, 0.2873, 0.8034], ["O", 0.7275, 0.6887, 0.114], ["O", 0.3218, 0.0725, 0.701]]}, "structure_after_r2scan": {"lattice_angstrom": [[11.042, -0.01, 0.069], [-0.01, 10.984, -0.022], [0.069, -0.022, 11.973]], "sites_fractional": [["O", 0.9258, 0.2324, 0.1154], ["Si", 0.2941, 0.0741, 0.5551], ["O", 0.2916, 0.8462, 0.8109], ["O", 0.9943, 0.2879, 0.6261], ["Ho", 0.0504, 0.0847, 0.1663], ["Ho", 0.9897, 0.3504, 0.9777], ["Ho", 0.4461, 0.3433, 0.5461], ["Ho", 0.0128, 0.5439, 0.2948], ["Ho", 0.2475, 0.7537, 0.2283], ["Ho", 0.5483, 0.8775, 0.4078], ["O", 0.3792, 0.4767, 0.3471], ["O", 0.8644, 0.9589, 0.0868], ["O", 0.0013, 0.4828, 0.1242], ["O", 0.2338, 0.7152, 0.0473], ["O", 0.3761, 0.3181, 0.972], ["O", 0.7355, 0.6628, 0.8053], ["O", 0.9278, 0.5242, 0.8996], ["Ho", 0.1175, 0.2553, 0.4559], ["O", 0.7399, 0.0467, 0.4523], ["O", 0.8442, 0.4951, 0.6272], ["O", 0.5857, 0.2168, 0.8531], ["O", 0.9497, 0.9348, 0.4886], ["O", 0.7683, 0.4077, 0.0575], ["Ho", 0.0423, 0.145, 0.7356], ["O", 0.013, 0.4515, 0.4725], ["O", 0.5244, 0.1142, 0.2565], ["O", 0.5795, 0.69, 0.4004], ["O", 0.607, 0.9619, 0.0409], ["O", 0.8138, 0.7687, 0.5949], ["O", 0.1573, 0.2378, 0.061], ["O", 0.0684, 0.5052, 0.68], ["O", 0.8995, 0.7508, 0.9944], ["Ho", 0.564, 0.5311, 0.2879], ["Si", 0.8871, 0.0428, 0.4159], ["Si", 0.9289, 0.7877, 0.5066], ["Si", 0.5033, 0.9372, 0.9479], ["O", 0.1536, 0.3863, 0.3136], ["O", 0.8872, 0.7199, 0.3909], ["O", 0.2774, 0.7078, 0.6421], ["Si", 0.2472, 0.3473, 0.0324], ["O", 0.3897, 0.0329, 0.9547], ["Ho", 0.7444, 0.301, 0.4295], ["Si", 0.6744, 0.074, 0.579], ["O", 0.5524, 0.32, 0.3793], ["O", 0.034, 0.7175, 0.1895], ["O", 0.2561, 0.4081, 0.5677], ["O", 0.549, 0.731, 0.669], ["Ho", 0.5752, 0.3374, 0.9916], ["Ho", 0.3972, 0.1836, 0.8213], ["O", 0.3429, 0.9496, 0.4906], ["Si", 0.9135, 0.8967, 0.9705], ["Ho", 0.9327, 0.6383, 0.7461], ["Ho", 0.0578, 0.6286, 0.0186], ["O", 0.9138, 0.2105, 0.861], ["O", 0.4378, 0.6399, 0.1745], ["Ho", 0.8548, 0.7947, 0.2154], ["Si", 0.9724, 0.4301, 0.6021], ["O", 0.5536, 0.942, 0.8204], ["Ho", 0.2348, 0.4202, 0.7554], ["O", 0.1368, 0.121, 0.3187], ["O", 0.578, 0.4857, 0.5816], ["Ho", 0.4148, 0.8726, 0.6661], ["Si", 0.2459, 0.7106, 0.7758], ["O", 0.6732, 0.8861, 0.2695], ["O", 0.923, 0.1835, 0.4363], ["O", 0.6222, 0.2092, 0.5653], ["Ho", 0.183, 0.5888, 0.5223], ["Ho", 0.7011, 0.8441, 0.7301], ["O", 0.5648, 0.527, 0.9382], ["O", 0.3518, 0.2607, 0.2574], ["Ho", 0.3184, 0.0536, 0.2996], ["O", 0.034, 0.7193, 0.5724], ["O", 0.2858, 0.4429, 0.136], ["Ho", 0.3822, 0.5916, 0.0094], ["Ho", 0.2387, 0.9035, 0.9847], ["Si", 0.7904, 0.2833, 0.1262], ["Ho", 0.7467, 0.1131, 0.8672], ["Ho", 0.7109, 0.608, 0.5137], ["Ho", 0.551, 0.797, 0.1518], ["O", 0.4219, 0.3677, 0.7328], ["O", 0.7458, 0.4856, 0.3754], ["O", 0.4112, 0.8699, 0.2777], ["O", 0.3386, 0.6017, 0.8214], ["Ho", 0.7576, 0.5945, 0.9786], ["O", 0.4507, 0.8031, 0.9876], ["O", 0.1788, 0.447, 0.9505], ["Ho", 0.7094, 0.053, 0.1857], ["O", 0.5424, 0.3578, 0.1705], ["O", 0.3282, 0.183, 0.4683], ["O", 0.7633, 0.0537, 0.6837], ["O", 0.584, 0.9555, 0.5821], ["Ho", 0.5388, 0.5557, 0.7486], ["O", 0.832, 0.9257, 0.862], ["O", 0.1728, 0.6413, 0.3543], ["O", 0.8944, 0.0046, 0.285], ["O", 0.0513, 0.9486, 0.9559], ["Si", 0.5029, 0.2599, 0.2651], ["O", 0.708, 0.1903, 0.0478], ["O", 0.1512, 0.091, 0.5818], ["Si", 0.2895, 0.3999, 0.2699], ["O", 0.7488, 0.2482, 0.2524], ["O", 0.1111, 0.6906, 0.8259], ["O", 0.2113, 0.9523, 0.1642], ["O", 0.1935, 0.2353, 0.8011], ["O", 0.7075, 0.6734, 0.1464], ["O", 0.3699, 0.076, 0.6708]]}, "run_times": ["r²SCAN and HSE06 on the channel's crystal in our DFT code (4 atoms): 11 s on 16 vCPUs (Intel Xeon).", "melt, quench and vibrations of the glass with PET-MAD, 6 runs (106 atoms): 1,112 to 1,254 s each on 4 vCPUs (Intel Xeon).", "r²SCAN relaxation of the glass in our DFT code, 6 runs (106 atoms): 149 to 570 s each on 16 vCPUs (Intel Xeon).", "levels of the glass in our DFT code, once with HSE06 and twice with dielectric-dependent PBE0, 6 runs (106 atoms): 219 to 555 s each on 16 vCPUs (AMD EPYC, Intel Xeon).", "melt and quench of the insulator on the channel with PET-MAD, 10 runs (283 atoms): 516 to 6,582 s each on 16 vCPUs (AMD EPYC, Intel Xeon).", "r²SCAN relaxation of the stack in our DFT code, 10 runs (373 atoms): 454 to 994 s each on 16 vCPUs (Intel Xeon)."]}